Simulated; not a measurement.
{"formula": "Rb4ThMo4O16", "space_group": "C2/c", "property": "point defect", "of": {"defect": "Nb on Mo's site", "site": ["Mo", "8f", 0.0509, 0.2453, 0.474]}, "method": {"name": "r²SCAN supercell at one k-point, searched from several starting structures in PBEsol, relaxed in VASP, given its energies by single points in our DFT code, corrected for its size, and set against HSE06's band edges", "program": "VASP 6.6.1 for the supercells' structures, with our DFT code for their energies, our DFT code for the band edges and the permittivity, and pydefect 0.10.1 for the correction", "known_error": "Twenty-four acceptors' levels were 0.26 eV from measured ones on average, and mostly too deep; formation energies were 0.5 eV off for Schottky and Frenkel pairs, nearly all in halides, and a like calculation of neutral oxygen vacancies was 0.8 eV off. All those tests but the oxygen vacancies' had VASP's energies for the supercells, and not our DFT code's. The cells weren't relaxed again in our DFT code, which would usually change the energies only slightly. A capture's relaxation and emission peak are more sensitive to that."}, "notes": ["Where Nb has a partly filled d or f shell, its levels are less sure, since r²SCAN misplaces such a shell.", "This Nb has no valence electron left to give once the defect's charge is −1, so at +1 the further holes are on the host's atoms. Only the nearest neighbours are listed, so longer bonds may be left out. In such a compound of Mo, HSE06's gap may be too wide as well as too narrow, and the levels' depths err with it. The edges' error also passes into the formation energies of charged states, and of those with a shallow or localised carrier.", "The remaining notes are on the crystal's structure and ground state.", "In a wide-gap oxide of Ti, V, Nb, Ta, Mo or W, the gap in r²SCAN is typically 0 to 15% below the measured edge of absorption, by our tests."], "structure": {"cell": {"a": 26.921, "b": 6.39, "c": 11.408, "beta": 114.05}, "sites": [["Rb", "8f", 0.1106, 0.2483, 0.2058], ["Rb", "8f", 0.2253, 0.2523, 0.6494], ["Th", "4e", 0, 0.7475, 0.25], ["Mo", "8f", 0.0509, 0.2453, 0.474], ["Mo", "8f", 0.1637, 0.2176, 0.9182], ["O", "8f", 0.0027, 0.0535, 0.381], ["O", "8f", 0.0318, 0.362, 0.5919], ["O", "8f", 0.0554, 0.4408, 0.3678], ["O", "8f", 0.0911, 0.1583, 0.8393], ["O", "8f", 0.114, 0.1328, 0.5546], ["O", "8f", 0.1806, 0.4221, 0.8389], ["O", "8f", 0.1834, 0.2852, 0.0804], ["O", "8f", 0.1976, 0.01, 0.4051]], "relaxed_in": "r²SCAN", "starting_structure": "a measured one from the Crystallography Open Database"}, "values": {"host_band_gap_eV": 5.15, "stable_charges": [1, -1], "further_charges_may_be_stable": true, "transition_levels": [{"charges": "+1/-1", "above_valence_band_eV": 1.43, "below_conduction_band_eV": 3.72}], "formation_energy_with_fermi_level_at_valence_band_top_eV": {"+1": null, "0": 2.26, "-1": 3.61}, "formation_energy_with_fermi_level_in_mid_gap_eV": 1.04, "growth_for_these_energies": {"favours_the_defect": "most", "chemical_potentials_from_elements_at_0_K_eV": {"Nb": -7.46, "Mo": -5.53}, "in_equilibrium_with": ["O₂ gas at 1000 K and 1 bar", "solid Rb₈ThMo₆O₂₄ from the Materials Project", "solid ThO₂ from the Materials Project", "solid RbNb₃O₈ (structure by analogy)"]}, "capture_of_a_carrier": {"charge_before": 0, "captures": "electron", "zero_phonon_line_eV": 3.8, "relaxation_energy_eV": 1.69, "mean_phonon_energy_meV": 59, "huang_rhys_factor": null, "classical_barrier_to_nonradiative_capture_eV": 0.66, "emission_peak_if_radiative_eV": 2.11, "emission_width_at_300_K_eV": 0.82}}, "ground_state": {"method": "r²SCAN", "program": "our DFT code", "energy_above_hull_meV_per_atom": 0, "magnetic_order": "none"}, "notes_on_the_results": {"notes": ["Charges from +3 to −1 were calculated, in a supercell of 100 atoms whose images lie 12.8 Å apart. There, at one mean-value k-point, away from Γ, VASP relaxed 16 defect structures with PBEsol, and then, with r²SCAN, the best at each charge that the defect held. A relaxation stops, often at its first step in the second functional, once it is predicted to gain under 4 meV more in the first or 8 meV in the second, and that gain is counted. One that runs out of steps may have up to 50 meV left. The size correction (after Kumagai and Oba) uses a static permittivity of 7.3 to 10.3 by axis. Of two sites it is on the one that is lowest at a charge of −1, by 0.83 eV in PBEsol. Its other charges were started only there, and on another site its levels may differ.", "Aligned by the mean electrostatic potential, HSE06's valence-band top lies 0.71 eV below r²SCAN's, and its conduction-band bottom 0.37 eV above r²SCAN's, whose gap is 4.06 eV with the supercell's settings. These values leave out spin–orbit coupling, which hardly changes the ground state's gap. Unless it is said below, a deep level stays put while those edges move, so its depth changes by that edge's shift.", "The formation energies and levels are from single points in our DFT code with r²SCAN, at the same k-point, on the structures that VASP relaxed: the perfect cell's and the defect's at charges of +2, +1, 0 and −1. The elements' energies are our DFT code's too, as the chemical potentials are. The structures, the spins, the orbitals that decide which states count and the relaxation that follows a capture are VASP's. So are r²SCAN's own gap and band edges above, and the energy by which the perfect crystal traps a carrier, which therefore compares only roughly with the energies here.", "The level (+1/−1) takes more than one electron at once, but there the charge 0 lies 0.08 eV higher, so near that a negative U isn't shown.", "At a charge of −1, it has 4 O at 1.80 to 1.90 Å, where Mo had 4 O at 1.73 to 1.79 Å. At a charge of +1, it has 5 O at 1.81 to 2.08 Å, where Mo had 4 O at 1.73 to 1.79 Å, and lies 0.6 Å off the site, and one O atom has moved 1.1 Å off its site, and two O have formed a bond of 1.50 Å. At a charge of +2, with one unpaired electron and 87% of the atoms' spin on two O, it has 5 O at 1.79 to 2.14 Å, where Mo had 4 O at 1.73 to 1.79 Å, and lies 0.7 Å off the site, and 2 O atoms have moved 0.9 to 1.0 Å off their sites, and two O have formed a bond of 1.34 Å.", "At a charge of 0 the defect can capture an electron from the conduction-band bottom, which frees 3.80 eV. The atoms then move, by 6.5 amu^½ Å in mass-weighted distance, and give 1.69 eV to phonons, so the emission peaks at 2.11 eV. Of that relaxation, 0.34 eV is the correction for the cell's size, mostly for the ions' polarisation beyond it. The motion and its forces are only those within the cell. By the forces that set off that motion, the phonons' mean energy is 59 meV, and so the Huang–Rhys factor is 29. That makes the band 0.74 eV wide at half its height in the cold, and 0.82 eV at 300 K. The two states' parabolas cross 0.66 eV up, which is the classical barrier to capture without light. Any error in HSE06's gap passes into these energies. This capture is at the level (0/−1), 1.35 eV above the valence-band top and 3.80 eV below the conduction-band bottom. That isn't among the levels above, since the state at a charge of 0 misses being stable by 0.08 eV where it comes nearest. In that state, with one unpaired electron and 84% of the atoms' spin on two O, it has 4 O at 1.85 to 1.94 Å, where Mo had 4 O at 1.73 to 1.79 Å. Stiff modes rule the phonons' mean energy, and far softer ones the atoms' motion, so that Huang–Rhys factor can't be trusted. This isn't the light of a transition within Nb's own d or f shells, which wasn't calculated. The electron is taken from its band's edge, though by this method it first traps itself in this crystal, by 1.05 eV, which would lower the zero-phonon line by as much. In our tests in GaN, this method's emission peaks were 0.15 to 0.9 eV too low.", "At a charge of +2 the last hole lies on the host, is repelled by the defect, and is bound by less than the valence-band top moves from r²SCAN to HSE06, so that charge isn't counted. Whether a charge more positive than +1 is stable isn't known, since that turns on an energy that this method can't give.", "O₂ is taken as no richer than at 1000 K and 1 bar, and all else is at 0 K. With the Fermi level less than 1.54 eV below the conduction-band bottom its energy is below zero, so it would form until it had pushed the Fermi level back.", "With two or more holes, this defect may have a lower structure than the search found, since two O atoms can then bond, and not every pair was tried. So the values that this is likeliest to change aren't given, and the others are for the structures that were found."]}, "run_times": {"this_property": ["Our DFT code, r²SCAN single point (50 atoms, 15 k-points): 12 s on 16 vCPUs (AMD EPYC).", "Our DFT code, HSE06 single point with band energies (50 atoms, 9 k-points, bands at 4 k-points): 6.1 min on 32 vCPUs (AMD EPYC).", "Our DFT code, r²SCAN single point with band energies (50 atoms, 36 k-points, bands at 4 k-points): 22 s on 16 vCPUs (AMD EPYC).", "Our DFT code, r²SCAN DFPT Γ-point phonons, permittivity and Born charges with their ground state (50 atoms, 15 k-points, further k-points of its own for the field's response): 4.4 min on 16 vCPUs (AMD EPYC).", "pydefect, finite-size charge corrections, 18 runs: 2 to 4 s each on 4 vCPUs, summing to 49 s.", "Our DFT code, r²SCAN single point, 5 runs (100 atoms, 1 k-point): from 1.7 min to 2.8 min (both of those: charged cell) on 4 vCPUs (Intel Xeon), summing to 11 min.", "Its runs, timed or not, include those on the perfect crystal, and any on an element, but not those behind its hull of competing phases."]}}